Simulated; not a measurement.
{"formula": "Pd5SnP", "space_group": "P4/mmm", "property": "Bader charges", "method": {"name": "r²SCAN, with Bader's analysis of the density", "program": "our DFT code", "known_error": "In our tests on over 100 crystals, our DFT code's and VASP's mean charges of an element differed by 0.01 e in the median, and by about 0.3 e at most, in perchlorates, where our DFT code's match a calculation with all the electrons."}, "notes": ["Sites are numbered by element in the order of the structure's list, and are given only where an element's atoms differ by 0.05 e or more.", "A Bader charge is not an oxidation state: in a salt it's usually smaller, and in an alloy it also counts how the atoms share the space.", "Our own script averages the atoms' charges, and gives any maximum of the density on a bond between two like atoms of a non-metal or metalloid to those atoms.", "Electrons between the atoms, as in an electride, count as an atom's unless the density has a maximum there.", "The values leave out spin–orbit coupling."], "values": {"mean_charges_e": {"Pd": -0.17, "Sn": 0.81, "P": 0.03}, "charges_of_unlike_sites_e": {"Pd1": -0.35, "Pd2": -0.12}, "mean_basin_volumes_Å3": {"Pd": 16.1, "Sn": 15.9, "P": 12.6}}, "structure": {"cell": {"a": 3.963, "c": 6.955}, "sites": [["Pd", "1a", 0, 0, 0], ["Pd", "4i", 0, 0.5, 0.2988], ["Sn", "1c", 0.5, 0.5, 0], ["P", "1b", 0, 0, 0.5]], "relaxed_in": "r²SCAN", "starting_structure": "a calculated one from the Materials Project"}, "ground_state": {"method": "r²SCAN", "program": "our DFT code", "energy_above_hull_meV_per_atom": 0, "magnetic_order": "none"}, "run_times": {"this_property": ["Our DFT code, r²SCAN single point with Bader charges (7 atoms, 810 k-points): 10 s on 4 vCPUs (AMD EPYC)."]}}